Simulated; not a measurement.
{"series": "The residual resistivity of amorphous Ti–Si–C with about 25 at.% C", "what_changes": "the share of Si, in place of Ti", "about": "These values are gathered from the members' own records, and the series may have further members that aren't given here. A pair of members is compared in the methods that have both. The methods disagree on it if two put it in opposite orders, each by more than any stated margin, and it's otherwise too close to tell if one is within that margin. Signs are counted likewise. A percentage is null where the mean size is within the margin. Agreement between methods doesn't show that they're right.", "quantities": [{"quantity": "the residual resistivity, in µΩ·cm", "methods_and_checks": ["The Kubo–Greenwood formula on plane-wave DFT in VASP, with our own extrapolation from an added scattering rate η to none, in three glasses of about 140 atoms that a learned potential quenched, with their atoms at rest after relaxations by a learned potential and then PBEsol. The cells' scatter leaves a value unsure by several per cent or more, in all the methods alike, so close members' order is unsure. We haven't tested the size of the glass's cell, or the speed of its quench. This method missed its lab check on glasses. r²SCAN (or PBEsol, for one with moments) was off by a factor of 1.5 on average, where our limit for passing is 1.35, against the measured resistivities of 14 amorphous alloys of transition metals with Si, Al or N. It was too low for 12 of them, and sevenfold too low for the richest in Si. It also put two of Ti with Si in the wrong order, among three pairs that differ only in composition. All were of two elements, only one had N, and none had Cu, Ru, Rh, Ir, B, C, O or two transition metals."], "members": [{"member": "15.0 at.% Si", "note": "Up to 2 of a cell's light atoms ended within 1.6 Å of another, and so are bonded to each other.", "r²SCAN": 223.0, "PBEsol": 213.0, "LDA": 211.0}, {"member": "30.0 at.% Si", "note": "Up to 12 of a cell's light atoms ended within 1.6 Å of another, and so are bonded to each other.", "r²SCAN": 206.0, "PBEsol": 200.0, "LDA": 200.0}, {"member": "45.0 at.% Si", "note": "In our lab check, glasses with 65% of Si or more came out too low, by up to sevenfold. Up to 18 of a cell's light atoms ended within 1.6 Å of another, and so are bonded to each other. A relaxation stopped early, with forces of up to 0.25 eV/Å and pressures of up to 0.4 GPa.", "r²SCAN": 195.0, "PBEsol": 187.0, "LDA": 188.0}], "agreement": {"margin": 10.0, "all methods": {"on_each_member's_sign": {"agree": 3, "disagree": 0}, "on_each_pair's_order": {"agree": 3, "disagree": 0}}, "PBEsol against r²SCAN": {"on_each_member's_sign": {"agree": 3, "disagree": 0}, "on_each_pair's_order": {"agree": 3, "disagree": 0}, "mean_difference": -8.0, "mean_absolute_difference_as_percent_of_the_mean_size": 3.8, "mean_absolute_difference_in_changes_between_members_as_percent_of_their_mean_size": 14.3}, "LDA against r²SCAN": {"on_each_member's_sign": {"agree": 3, "disagree": 0}, "on_each_pair's_order": {"agree": 3, "disagree": 0}, "mean_difference": -8.33, "mean_absolute_difference_as_percent_of_the_mean_size": 4.0, "mean_absolute_difference_in_changes_between_members_as_percent_of_their_mean_size": 21.4}}}]}